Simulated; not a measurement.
{"material": "amorphous SiO₂/largely crystalline HfO₂ with an oxide layer of 50% Dy and 50% In, at 3.6×10¹⁴ cations/cm²", "family": "thinner and thicker dipole layers between amorphous silica and largely crystalline hafnia", "design": {"dopant": "Dy", "codopant": "In", "share": 50, "cations": 4}, "added_cations_1e14_per_cm2": {"Dy": 1.81, "In": 1.81}, "method": "Learned potentials made this structure. NEP89 quenched the two films, and PET-MAD relaxed them, and then, with every mass set to 25 u, melted the middle of the stack at 5000 K, held it at 3200 K for 4.5 ps, cooled it to 1400 K in 9 ps and then to 100 K, and relaxed it. r²SCAN in our DFT code at 500 eV (PAW, Γ point, dipole correction) then relaxed it for up to 12 steps, towards 0.12 eV/Å. Atoms tagged 0 stayed where the potentials put them, and those tagged 2 moved as one body. The undoped stacks' and crystalline oxides' values were calculated beforehand in our DFT code, with the same PAW files. A threshold shift is the vacuum step of a blank, which is the same stack with a layer of HfO₂, less this stack's. The learned potential is poor for open 4f shells, so it melted Y in place of Dy, and only the DFT relaxation tells the two apart. There Dy is trivalent, with its 4f electrons held in the core, so their levels are left out of the gap. The blank's layer has as many cations as this one. What HSE06 adds to the blank is taken from a blank with eight. No cell was tested for whether bonds still join the silica to the hafnia.", "check_against_measurements": "At this dose the method failed its check. With La, Al and Y, mean shifts from the blank were 0.165 V off, where predicting no shift gives 0.166, though the three came out in the measured order. From the stack with no layer, which wasn't the check's zero, they were 0.05 V off. The measured values were interpolated or scaled from other doses, and the other elements and quantities are unchecked at this one. Measured with Dy alone, in other stacks: about −0.25 V from a 1 nm cap, of which an unknown share reached the interface (Van Elshocht et al., Journal of Vacuum Science and Technology B 27, 209, 2009). No measured shift was compared for In.", "limits": "There is no silicon channel, gate metal or fixed charge, and the layer was put at the interface by hand. The potentials have no explicit long-range electrostatics. PET-MAD's energies favour large dipoles more than r²SCAN's do, so it probably exaggerates differences between layers. The slab's free faces can set its gap. The melt's height is fixed by an assumed volume for each oxide, which the added thickness mostly repeats.", "note": "This is one small glass. Its step scatters from glass to glass by 0.6 to 1.2 V, depending on the layer, so only the mean of many is a prediction. A state's shares are as our DFT code divides it among the atoms, and another division would give other shares.", "caution": "Some of these results are doubtful; see the notes after them.", "zero_of_the_shifts": "The blank only adds HfO₂ to HfO₂, which should shift nothing, yet its vacuum step lies 0.21 ± 0.05 V from that of the stack with no layer, for an unknown cause. So the zero of these shifts is unsure by about that much, and those from the blank were mostly more negative than the measured ones. This layer's mean shift is negative from the blank and positive from the stack with no layer, so the calculation doesn't show which way it moves a threshold.", "threshold_shift_of_all_cells_V": {"mean": -0.118, "standard_error": 0.064, "cells": 128, "mean_from_the_stack_with_no_layer": 0.095}, "r2SCAN": {"vacuum_step_hafnia_less_silica_eV": -1.34, "slab_gap_eV": 3.856, "highest_filled_state_shares": {"O": 0.95, "Si": 0.0, "Hf": 0.04, "Dy": 0.0, "In": 0.0}, "lowest_empty_state_shares": {"O": 0.55, "Si": 0.07, "Hf": 0.02, "Dy": 0.0, "In": 0.36}, "threshold_shift_V": -0.535, "largest_force_left_eV_per_angstrom": 0.668, "dopants": {"Dy": {"effective_coordination_number": 5.15, "oxygen_bond_angstrom": 2.248, "share_of_its_oxygens_on_Si": 0.4, "share_of_its_oxygens_on_Hf": 0.8}, "In": {"effective_coordination_number": 3.85, "oxygen_bond_angstrom": 2.042, "share_of_its_oxygens_on_Si": 0.88, "share_of_its_oxygens_on_Hf": 0.38}}, "Si_O_Si_bridges": 40, "oxygens_on_one_Si": 16, "O_O_bonds": 0}, "structure_from_the_learned_potentials": {"cell_angstrom": [10.5, 10.5, 28.0], "elements": "O Si Si Si O O O Si O O O Si Si O Si O Si Si Si O Si O O Si O O O Si Si O O O O O Si O O Si O O Si O O O O Si O O Si O O O O Si O Si O O O Si Si O O Si O O O O O O O O Hf O O Hf O O O O Hf O O Hf Hf O Hf O O O Hf O Hf O O O O O Hf O Hf O O O Hf O O Hf O O Hf Hf O O Hf O O O O Hf Hf O O O O Hf O Hf O O Hf O O O Hf O O O Hf O Hf O O Hf O O Dy O O Dy O In O In", "tags": "1110001111100100011011100101100111000101100000110010101100000111001000012121221112122112221111122121211122121111212222112211112222121122222211211111111111", "positions_angstrom": [[5.984, 1.969, 12.504], [7.472, 4.319, 10.757], [6.692, 6.974, 9.26], [1.159, 3.825, 6.109], [6.919, 7.622, 6.125], [6.469, 1.469, 6.346], [10.407, 4.352, 10.16], [10.154, 4.787, 11.739], [1.925, 8.245, 13.391], [7.736, 0.447, 11.347], [3.705, 8.91, 11.295], [8.874, 3.632, 6.435], [10.361, 4.846, 8.61], [5.729, 8.494, 16.238], [3.841, 4.795, 5.913], [1.033, 4.197, 7.696], [7.846, 0.888, 7.024], [8.244, 1.265, 10.06], [3.283, 10.141, 10.321], [4.77, 3.497, 5.514], [5.596, 3.479, 12.98], [9.861, 1.024, 10.083], [4.284, 8.256, 14.032], [8.081, 8.376, 7.009], [1.217, 0.791, 8.346], [2.185, 2.934, 16.793], [1.856, 8.238, 7.527], [5.582, 8.232, 17.793], [0.469, 0.007, 9.513], [8.982, 2.022, 6.728], [10.392, 9.069, 8.978], [7.421, 5.53, 9.667], [5.832, 7.323, 10.562], [6.042, 4.405, 11.654], [2.26, 1.358, 7.243], [3.602, 4.779, 7.512], [3.718, 9.927, 8.736], [9.822, 2.924, 13.958], [2.317, 4.683, 5.321], [0.254, 3.591, 12.722], [4.431, 1.426, 12.381], [7.567, 8.204, 8.568], [1.594, 2.268, 6.094], [10.159, 4.002, 5.483], [4.715, 6.122, 5.591], [6.066, 3.047, 6.397], [3.961, 4.083, 9.957], [7.773, 2.844, 10.15], [0.318, 7.854, 8.002], [0.245, 6.421, 8.776], [1.67, 10.208, 10.564], [8.157, 9.908, 6.468], [3.92, 3.01, 12.913], [4.162, 3.597, 8.454], [8.847, 1.742, 13.42], [8.279, 0.274, 12.901], [7.372, 3.883, 5.873], [3.384, 2.216, 8.056], [7.768, 0.681, 8.609], [3.17, 9.232, 7.36], [5.41, 7.195, 6.601], [0.094, 6.268, 12.146], [9.123, 4.203, 14.666], [3.399, 8.114, 12.661], [5.585, 6.609, 8.116], [2.811, 0.039, 6.467], [3.987, 1.009, 10.875], [9.612, 7.793, 6.881], [8.996, 4.578, 7.757], [4.389, 8.449, 6.669], [5.712, 3.369, 7.969], [7.064, 10.237, 13.836], [4.269, 10.472, 22.251], [1.763, 8.689, 19.007], [5.741, 10.473, 20.866], [2.524, 6.861, 14.96], [2.976, 8.73, 22.623], [8.262, 6.971, 20.671], [4.322, 8.99, 18.5], [9.813, 10.464, 16.74], [3.122, 3.343, 18.5], [8.265, 3.472, 20.673], [9.427, 8.809, 18.575], [4.269, 3.472, 22.253], [6.853, 5.225, 21.157], [4.759, 0.999, 15.863], [0.493, 1.706, 17.036], [5.736, 6.974, 20.864], [0.17, 1.722, 22.674], [0.17, 8.724, 22.676], [8.406, 0.072, 18.336], [7.014, 0.245, 17.0], [8.375, 3.42, 18.492], [7.083, 1.774, 19.064], [2.331, 7.638, 16.749], [3.016, 10.473, 20.665], [5.417, 8.721, 22.679], [4.09, 0.28, 13.402], [9.521, 3.472, 22.254], [6.903, 8.45, 18.761], [1.603, 5.227, 21.152], [4.292, 1.524, 18.644], [1.753, 10.47, 16.998], [0.446, 2.308, 15.002], [1.606, 1.724, 21.15], [0.485, 6.976, 20.861], [9.583, 1.716, 18.532], [6.856, 1.722, 21.159], [2.31, 5.228, 18.912], [4.738, 3.766, 17.485], [5.393, 9.942, 14.813], [3.048, 7.049, 18.55], [5.741, 3.474, 20.866], [9.979, 3.917, 17.322], [1.605, 8.725, 21.149], [0.49, 10.474, 20.86], [0.168, 5.224, 22.676], [5.414, 5.224, 22.679], [9.488, 9.711, 12.858], [5.819, 1.853, 17.307], [9.519, 6.973, 22.253], [8.267, 10.466, 20.673], [7.19, 3.318, 16.91], [1.736, 1.721, 19.003], [7.494, 5.221, 19.06], [2.971, 0.026, 18.57], [3.014, 3.475, 20.669], [9.524, 10.47, 22.252], [8.228, 5.225, 22.627], [8.23, 1.725, 22.628], [0.407, 8.728, 17.128], [2.974, 5.229, 22.623], [10.489, 7.664, 15.347], [10.333, 6.658, 17.761], [6.855, 8.723, 21.156], [3.01, 6.982, 20.667], [0.489, 3.475, 20.861], [2.978, 1.726, 22.622], [4.266, 6.975, 22.252], [5.418, 1.722, 22.679], [9.869, 5.494, 16.02], [1.2, 5.346, 14.985], [8.228, 8.722, 22.629], [8.489, 6.946, 18.49], [4.978, 6.682, 17.927], [8.536, 4.657, 11.904], [5.931, 5.149, 16.254], [7.992, 6.249, 16.622], [3.414, 6.497, 12.371], [2.497, 3.597, 14.773], [5.987, 4.114, 14.341], [4.508, 5.791, 10.848], [3.779, 5.413, 15.304], [10.354, 7.982, 13.235]]}, "structure_after_r2SCAN": {"cell_angstrom": [10.5, 10.5, 28.0], "elements": "O Si Si Si O O O Si O O O Si Si O Si O Si Si Si O Si O O Si O O O Si Si O O O O O Si O O Si O O Si O O O O Si O O Si O O O O Si O Si O O O Si Si O O Si O O O O O O O O Hf O O Hf O O O O Hf O O Hf Hf O Hf O O O Hf O Hf O O O O O Hf O Hf O O O Hf O O Hf O O Hf Hf O O Hf O O O O Hf Hf O O O O Hf O Hf O O Hf O O O Hf O O O Hf O Hf O O Hf O O Dy O O Dy O In O In", "tags": "1110001111100100011011100101100111000101100000110010101100000111001000012121221112122112221111122121211122121111212222112211112222121122222211211111111111", "positions_angstrom": [[6.174, 1.878, 12.373], [7.562, 4.297, 10.69], [6.72, 6.959, 9.247], [1.159, 3.825, 6.109], [6.919, 7.622, 6.125], [6.469, 1.469, 6.346], [10.442, 4.243, 10.092], [10.246, 4.617, 11.677], [1.984, 8.157, 13.334], [7.705, 0.248, 11.208], [3.717, 8.81, 11.227], [8.874, 3.632, 6.435], [10.361, 4.846, 8.61], [5.906, 7.92, 16.022], [3.841, 4.795, 5.913], [1.033, 4.197, 7.696], [7.846, 0.888, 7.024], [8.263, 1.207, 10.051], [3.305, 10.094, 10.32], [4.77, 3.497, 5.514], [5.773, 3.385, 12.834], [9.881, 1.002, 10.11], [4.415, 8.164, 13.902], [8.081, 8.376, 7.009], [1.217, 0.791, 8.346], [2.315, 2.483, 16.433], [1.856, 8.238, 7.527], [5.705, 7.69, 17.578], [0.486, -0.002, 9.521], [8.982, 2.022, 6.728], [10.392, 9.069, 8.978], [7.478, 5.519, 9.615], [5.881, 7.276, 10.573], [6.108, 4.347, 11.516], [2.26, 1.358, 7.243], [3.602, 4.779, 7.512], [3.718, 9.927, 8.736], [9.898, 2.585, 13.73], [2.317, 4.683, 5.321], [0.311, 3.302, 12.516], [4.642, 1.298, 12.414], [7.567, 8.204, 8.568], [1.594, 2.268, 6.094], [10.159, 4.002, 5.483], [4.715, 6.122, 5.591], [6.066, 3.047, 6.397], [3.937, 4.059, 9.958], [7.851, 2.798, 10.151], [0.318, 7.854, 8.002], [0.245, 6.421, 8.776], [1.7, 10.196, 10.561], [8.157, 9.908, 6.468], [4.118, 2.902, 12.84], [4.162, 3.597, 8.454], [8.901, 1.441, 13.202], [8.298, -0.019, 12.722], [7.372, 3.883, 5.873], [3.384, 2.216, 8.056], [7.768, 0.681, 8.609], [3.17, 9.232, 7.36], [5.41, 7.195, 6.601], [0.339, 6.032, 12.103], [9.236, 3.85, 14.466], [3.442, 8.064, 12.613], [5.585, 6.609, 8.116], [2.811, 0.039, 6.467], [4.069, 0.871, 10.965], [9.612, 7.793, 6.881], [8.996, 4.578, 7.757], [4.389, 8.449, 6.669], [5.712, 3.369, 7.969], [7.121, 9.946, 13.689], [4.439, 10.027, 21.883], [1.905, 8.283, 18.633], [5.911, 10.028, 20.498], [2.765, 6.41, 14.613], [3.146, 8.285, 22.256], [8.432, 6.526, 20.304], [4.453, 8.446, 18.283], [9.875, 10.055, 16.322], [3.203, 2.918, 18.174], [8.435, 3.027, 20.305], [9.533, 8.435, 18.199], [4.439, 3.028, 21.886], [7.023, 4.78, 20.79], [4.515, 0.11, 16.337], [0.638, 1.242, 16.716], [5.906, 6.529, 20.496], [0.34, 1.277, 22.306], [0.34, 8.279, 22.309], [8.486, -0.365, 17.844], [7.036, -0.121, 16.473], [8.553, 3.012, 18.139], [7.221, 1.272, 18.688], [2.462, 7.238, 16.37], [3.186, 10.029, 20.298], [5.587, 8.276, 22.312], [4.351, 0.317, 13.621], [9.691, 3.027, 21.887], [7.048, 8.028, 18.47], [1.773, 4.782, 20.784], [4.428, 1.224, 18.567], [1.808, 10.034, 16.662], [0.542, 1.92, 14.702], [1.776, 1.28, 20.783], [0.655, 6.531, 20.494], [9.683, 1.258, 18.148], [7.026, 1.278, 20.792], [2.398, 4.783, 18.57], [4.822, 3.275, 17.103], [5.591, 9.593, 14.893], [3.102, 6.622, 18.192], [5.911, 3.029, 20.499], [10.125, 3.582, 17.064], [1.775, 8.28, 20.782], [0.66, 10.03, 20.493], [0.338, 4.779, 22.309], [5.584, 4.779, 22.312], [9.485, 9.409, 12.562], [5.869, 1.474, 17.188], [9.689, 6.528, 21.886], [8.437, 10.022, 20.306], [7.296, 2.877, 16.635], [1.883, 1.277, 18.606], [7.618, 4.791, 18.692], [3.257, -0.373, 18.073], [3.184, 3.03, 20.302], [9.694, 10.026, 21.885], [8.398, 4.78, 22.26], [8.4, 1.28, 22.261], [0.54, 8.345, 16.805], [3.144, 4.784, 22.255], [10.41, 7.314, 15.126], [10.525, 6.263, 17.502], [7.025, 8.278, 20.789], [3.18, 6.538, 20.3], [0.659, 3.03, 20.494], [3.148, 1.281, 22.255], [4.436, 6.53, 21.884], [5.588, 1.278, 22.312], [10.007, 5.177, 15.74], [1.344, 5.036, 14.718], [8.398, 8.278, 22.262], [8.672, 6.545, 18.195], [5.075, 6.165, 17.697], [8.618, 4.661, 11.839], [6.123, 4.757, 16.089], [8.152, 5.876, 16.356], [3.482, 6.411, 12.391], [2.5, 3.224, 14.463], [6.319, 4.011, 14.128], [4.555, 5.75, 10.806], [3.945, 4.972, 15.034], [10.434, 7.779, 13.095]]}, "notes_on_the_results": {"known_limit": "Where our DFT code holds a lanthanide's 4f shell in the core, it uses pslibrary's PAW files with an added f projector. That projector was set by agreement with VASP, so a repeat in VASP isn't wholly independent. "}, "run_times": ["melt and quench of 2 cells with the learned potential PET-MAD, 64 runs (154 atoms): 1,740 to 5,097 s each on 4 vCPUs (AMD EPYC, Intel Xeon).", "r²SCAN relaxation in our DFT code, 128 runs (154 atoms): 79 to 1,364 s each on 16 vCPUs (AMD EPYC, Intel Xeon).", "HSE06 single point in our DFT code, 4 runs (154 atoms): 399 to 471 s each on 16 vCPUs (AMD EPYC)."]}